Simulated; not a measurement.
{"formula": "Cr2AlC", "space_group": "P6_3/mmc", "property": "sound speeds, the Debye temperature, and rough estimates of the thermal conductivity", "method": {"name": "Christoffel's equation for sound, starting from the crystal as relaxed in r²SCAN", "program": "dft", "run_in": "r²SCAN", "by_quantity": ["Debye temperature, longitudinal speed of sound, transverse speed of sound: r²SCAN, from the elastic constants"], "in_general": "The elastic constants, from strained cells in the ground state's own method, give the speeds and the Debye temperature. Cahill's model gives the conductivity of a glass, and Slack's formula a rough one for the crystal, with no scattering calculated and the anharmonicity guessed from Poisson's ratio. In our test on 51 measured crystals, with r²SCAN's elastic constants, Slack's was typically off by a factor of 2.6, either way. The ground state's own program gives the stresses. Our own scripts fit the elastic constants to them, and apply the published formulas."}, "values": {"longitudinal_sound_speed_of_a_polycrystal_in_km/s": 8.1, "shear_sound_speed_of_a_polycrystal_in_km/s": 5.04, "Debye_mean_of_the_sound_speeds_in_km/s": 5.56, "highest_sound_speed_in_any_direction_in_km/s": 8.11, "lowest_sound_speed_in_any_direction_in_km/s": 4.96, "acoustic_impedance_of_a_polycrystal_in_MRayl": 42.6, "Debye_temperature_from_the_elastic_constants_in_K": 738, "least_lattice_thermal_conductivity_at_300_K_by_Cahill's_model_in_W/(m_K)": 1.48, "lattice_thermal_conductivity_at_300_K_by_Slack's_formula_in_W/(m_K)": null}, "structure": {"cell": {"a": 2.852, "c": 12.795}, "sites": [["Cr", "4f", "1/3", "2/3", 0.5857], ["Al", "2c", "1/3", "2/3", 0.25], ["C", "2a", 0, 0, 0]], "relaxed_in": "r²SCAN", "starting_structure": "a calculated one from the Materials Project"}, "notes_on_the_results": {"notes": ["Sound, from the elastic constants by the DFT code's r²SCAN: in a polycrystal 8.10 km/s lengthwise and 5.04 in shear, from a bulk modulus of 167 GPa, a shear modulus of 134 GPa and a density of 5.27 g/cm³. Its acoustic impedance is 42.6 MRayl.", "The three waves' speeds in km/s are 8.11, 5.17 and 4.96 along a; 8.11, 4.96 and 4.96 along c. Over all directions they range from 4.96 to 8.11.", "Debye temperature: 738 K, from a mean speed of 5.56 km/s, which is over the single crystal's directions and weights the slowest waves most.", "Cahill's model gives 1.48 W/(m K) at 300 K for the conductivity that its lattice would have as a glass, which is roughly the least that it could have.", "In r²SCAN it is a metal, whose electrons carry and scatter heat, so Slack's estimate is left out."]}, "run_times": {"this_calculation": ["r²SCAN relaxation in a fixed cell for the elastic constants, 7 runs (16 atoms, 2,016 k-points, spin-polarised): from 2.7 min (2 steps) to 11 min (4 steps) on 16 vCPUs, summing to 41 min."]}}